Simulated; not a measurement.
{"formula": "Ag2HgGeS4", "space_group": "Pc", "property": "point defect", "of": {"defect": "Sb on Ge's site"}, "method": {"name": "HSE06 supercell at one k-point, with the atoms held where r²SCAN left them after a search in PBEsol, and corrected for its size", "program": "VASP 6.6.1, with our DFT code for the band gap and the permittivities, and pydefect 0.10.1 for the correction", "known_error": "Twenty donors' levels were 0.13 eV from measured ones on average, but the eight deeper than 0.1 eV were 0.3 off and the worst 1.2."}, "notes": ["Charges from +1 to −1 were calculated, in a supercell of 48 atoms whose images lie 9.6 Å apart. There, at one mean-value k-point, away from Γ, VASP relaxed nine defect structures with PBEsol, and then, with r²SCAN, the best at each charge that the defect held. A relaxation stops, often at its first step in the second functional, once it is predicted to gain under 4 meV more in the first or 8 meV in the second, and that gain is counted. One that runs out of steps may have up to 50 meV left. The size correction (after Kumagai and Oba) uses a static permittivity of 12.0 to 13.4 by axis.", "Only the nearest neighbours are listed, so longer bonds may be left out.", "The remaining notes are on the crystal's structure and ground state.", "r²SCAN puts Cu's and Ag's filled d levels too high, so such a compound's gap is typically 0.6 to 1.1 eV too narrow, and can close."], "caution": "Some of these results are doubtful; see the notes after them.", "values": {"host_band_gap_eV": 1.54, "stable_charges": null, "transition_levels": [{"charges": "+1/-1", "above_valence_band_eV": null, "below_conduction_band_eV": null}]}, "structure": {"cell": {"a": 6.661, "b": 6.928, "c": 10.405, "beta": 129.46}, "sites": [["Ag", "2a", 0, 0.1512, 0], ["Ag", "2a", 0.2283, 0.317, 0.7537], ["Hg", "2a", 0.7211, 0.3116, 0.2383], ["Ge", "2a", 0.491, 0.1822, 0.4975], ["S", "2a", 0.1596, 0.1835, 0.5001], ["S", "2a", 0.3676, 0.3322, 0.267], ["S", "2a", 0.6081, 0.1179, 0.9922], ["S", "2a", 0.8278, 0.3295, 0.7285]], "relaxed_in": "r²SCAN", "starting_structure": "a calculated one from the Materials Project"}, "ground_state": {"method": "r²SCAN", "program": "our DFT code", "energy_above_hull_meV_per_atom": 0, "magnetic_order": "none"}, "notes_on_the_results": {"notes": ["VASP then ran HSE06 on two of the defect's structures and on the perfect cell, with the atoms held. Those are the states that were stable in r²SCAN or might become so, and the hybrid hasn't tested any other charge. The valence-band top is the perfect cell's highest level, moved by r²SCAN's step from its k-point to the true top, and the gap of 1.5 eV is HSE06's by our DFT code. These values leave out spin–orbit coupling, which narrows the ground state's gap by 0.02 eV.", "As the Fermi level rises through the gap, the defect's charge seems to go from +1 to −1. (+1/−1) isn't settled: at a charge of 0, the search for a trapped electron found only one that has at most a quarter of its orbital on any one atom, and whose depth this method can't give. Whatever that state's energy, the charges +1 and −1 cross 1.38 eV above the valence-band top and 0.16 eV below the conduction-band bottom, so the donor level is at least that deep. The charge of −1 may not be stable at all, since the state at a charge of 0 may lie lower.", "Counting from the valence-band top, the study from r²SCAN's energies, in the same gap, has (+1/−1) unsettled at 1.18 eV.", "At a charge of +1, it has 4 S at 2.38 Å, where Ge had 4 S at 2.23 Å. At a charge of −1, it has 4 S at 2.49 to 2.66 Å, where Ge had 4 S at 2.23 Å, and lies 0.5 Å off the site, and one S atom has moved 1.0 Å off its site."]}, "run_times": {"this_property": ["Our DFT code, HSE06 single point with band energies (16 atoms, 54 k-points, bands at 1 k-point): 2.2 min on 32 vCPUs (AMD EPYC).", "Our DFT code, r²SCAN single point with band energies (16 atoms, 54 k-points, bands at 4 k-points): 20 s on 4 vCPUs (AMD EPYC 9R45).", "Our DFT code, r²SCAN DFPT Γ-point phonons, permittivity and Born charges with their ground state (16 atoms, 72 k-points, 294-point k-mesh for the density and further k-points of its own for the field's response): 9.4 min on 16 vCPUs (Intel Xeon).", "pydefect, finite-size charge corrections, 16 runs: 2 to 3 s each on 4 vCPUs (AMD EPYC), summing to 35 s.", "Its runs, timed or not, include those on the perfect crystal, and the semilocal search for the defect's structures."]}}